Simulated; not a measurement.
{"fragment": "Ti(NH2)I2", "formula": "TiH2NI2", "face": "TiN(100)", "about": "Part of a network of reactions for the thermal atomic layer deposition of TiN on itself. The slab was cut from the crystal at rev-vdW-DF2's lattice (a = 4.230 Å), and is 6.4 Å thick, with its lowest 50% of atoms held and N and Ti outermost. In rev-vdW-DF2 it had the lowest surface energy of 6 endings with the film's own formula, of 6 low-index faces that aren't polar, each in its smallest cell. In rev-vdW-DF2's tests of this slab with Cl, CO and an adatom, a finer k-mesh than the energies' moved an energy of adsorption by up to 0.03 eV (1.4%), a wider cell (where the site was the same) by 0.010 eV (0.5%), and more held layers by 0.12 eV (6.2%), where the percentages are of those energies' mean size. Its low work function can bring the program's warning of density in the vacuum, but 7.5 Å more vacuum moved the energies of NH₃, NH₂ and Br by under 0.001 eV (0.1% of their binding). Vibrations are taken on a rigid slab, so by the reduced mass the stretch of a bond to one of its N, other than H's, can be a quarter or more too low.", "method": "Plane-wave PAW DFT. rev-vdW-DF2 made the structures and vibrations, from starts that learned potentials proposed, and r²SCAN+rVV10, optB88-vdW and RPBE are single points on those structures. optB88-vdW is close kin to rev-vdW-DF2, so their agreement shows little, and RPBE has no dispersion, so it binds large fragments too weakly. A star marks what is adsorbed. Each fragment is alone in its cell on a clean face, where a film that grows is crowded and rough. Energies are electronic, with no zero-point energy unless they say so. The slab is Ti48N48, with its lowest 48 atoms held, in a cell of 1.07 nm² by 25 Å, with a dipole correction. Its k-mesh is 2×2 shifted for structures and 3×3 for energies, which are extrapolated from a Gaussian smearing of 0.2 eV. Each energy had a search for lower electronic states. rev-vdW-DF2's also tested for a magnet, and the other methods have spin only where it found one. Free molecules and solids were relaxed in rev-vdW-DF2 too, in cells and meshes of their own, and each method has one cutoff for them and the slab. Atoms count as bonded within 1.22 times the sum of their covalent radii plus 0.1 Å, and hollows of different stacking aren't told apart. Wavenumbers are with the slab held still, so by the reduced mass the stretch of a bond to one of its atoms is too low, by up to about half where that atom is much the lighter.", "search": "The learned potential PET-MAD relaxed 112 starts, which were made by docking it at random sites. It then tried 64 changes to the lowest. Another learned potential relaxed 144 more starts. DFT relaxed 2 of the proposed structures.", "known_errors": ["Against 9 binding energies of H, O and small molecules on Ru, Rh and Ir, derived from measurements, the mean absolute error was 0.33 eV (29% of the mean size) in rev-vdW-DF2, 0.49 (43%) in r²SCAN+rVV10, 0.33 (29%) in optB88-vdW and 0.29 (25%) in RPBE. In rev-vdW-DF2, all of them were too strong. RPBE's error is mostly that of NH₃ and two alkanes, which it binds too weakly or not at all. In rev-vdW-DF2, 7 differences between them of over 0.2 eV (0.61 on average) were 25% off, and 100% had the right sign. So rev-vdW-DF2 missed our pass mark (0.2 eV and 25%, with differences under 50% off and 85% right in sign). Trends between faces are barely tested. No measured case had a halogen, a precursor or a large ligand, or was on Mo or a compound.", "In all 26 whole reactions that were checked against tabulated enthalpies (of metal halides, carbonyls and RuO₄), all four methods put the way from the gaseous precursor to the film too far uphill, by a mean 1.6 to 1.9 eV a molecule (47% to 57% of the mean size). Their spread doesn't show this error, and how it's shared among the steps is unknown.", "A random 75 early fragments were searched again, about three times as hard and from another seed. In rev-vdW-DF2 that found a state over 0.1 eV lower (3% of a mean formation energy) in 6 of them, by at most 0.8 eV. The larger ones among them had had about 50 to 65 starts on PET-MAD, where later ones have 112."], "formation_energy_eV": {"reaction": "Ti(solid) + 2 HI(g) + NH3(g) → Ti(NH2)I2* + 1.5 H2(g)", "rev-vdW-DF2": -5.29, "r²SCAN+rVV10": -5.87, "optB88-vdW": -5.6, "RPBE": -3.8, "range": "2.07 eV, 40% of their mean size (0.58 eV without RPBE)", "signs": "agree"}, "in_rev-vdW-DF2": {"bonded": "Ti to 1 N and 4 Ti; I to 1 Ti (×2); N to 1 Ti", "bonds_to_the_slab_Å": {"Ti1–N(s)": [1.95], "Ti1–Ti(s)": [2.88, 3.03, 3.04, 3.19], "I2–Ti(s)": [3.07], "I3–Ti(s)": [3.07], "N4–Ti(s)": [2.17]}, "own_bonds_Å": {"Ti1–I2": 2.68, "Ti1–I3": 2.68, "Ti1–N4": 2.01, "N4–H5": 1.02, "N4–H6": 1.02}, "bader_charge_e": -0.21, "bader_charges_e": {"Ti1": 1.52, "I2": -0.59, "I3": -0.59, "N4": -1.25, "H5": 0.35, "H6": 0.35}, "work_function_eV": {"clean": 3.17, "with_it": 3.73}, "d_band_centre_of_the_bonded_atoms_when_clean_eV": 0.79, "moment_of_the_cell_μB": 0.34, "largest_move_of_a_slab_atom_Å": 0.16, "wavenumbers_cm-1": "28 33 45 61 65 96 144 151 265 306 350 518 542 600 611 1466 3347 3430", "structure_Å": "Ti1 0.00 0.00 2.03; I2 -0.03 -2.50 2.98; I3 -1.01 2.28 2.98; N4 1.97 0.39 2.15; H5 2.23 1.29 2.56; H6 2.56 -0.35 2.56; Ti(s) -0.60 2.12 -0.06; Ti(s) -2.30 -0.47 -0.13; Ti(s) 0.26 -2.20 -0.06; Ti(s) 1.99 0.39 -0.02; N(s) -0.15 -0.04 0.08"}, "run_times": ["a search for a fragment's poses with the learned potential PET-MAD (102 atoms): 315 s on 16 vCPUs (AMD EPYC).", "relaxations with a learned potential, and not DFT (102 atoms): 17 s on one shared H100.", "rev-vdW-DF2 relaxation of a slab, 3 runs (96 to 102 atoms): 72 to 695 s each on 16 vCPUs (AMD EPYC, Intel Xeon).", "rev-vdW-DF2 single point on a slab, with a search for lower electronic states, 2 runs (96 atoms): 53 to 339 s each on 16 vCPUs (AMD EPYC, Intel Xeon).", "r²SCAN+rVV10 single point on a slab, with a search for lower electronic states (96 atoms): 141 s on 16 vCPUs (AMD EPYC).", "optB88-vdW single point on a slab, with a search for lower electronic states (96 atoms): 53 s on 16 vCPUs (AMD EPYC).", "RPBE single point on a slab, with a search for lower electronic states (96 atoms): 125 s on 16 vCPUs (Intel Xeon).", "rev-vdW-DF2 single point on a slab, with a search for lower electronic states (102 atoms): 385 s on 32 vCPUs (Intel Xeon).", "rev-vdW-DF2 force constants of an adsorbate by finite differences in the DFT code (102 atoms): 1,097 s on 16 vCPUs (Intel Xeon).", "r²SCAN+rVV10 single point on a slab, with a search for lower electronic states (102 atoms): 291 s on 32 vCPUs (Intel Xeon).", "optB88-vdW single point on a slab, with a search for lower electronic states (102 atoms): 406 s on 32 vCPUs (Intel Xeon).", "RPBE single point on a slab, with a search for lower electronic states (102 atoms): 192 s on 32 vCPUs (Intel Xeon)."]}